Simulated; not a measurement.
{"formula": "Sc4Pt3", "space_group": "R-3", "property": "plasma frequency and Fermi velocity", "method": {"name": "r²SCAN", "program": "The DFT code and BoltzTraP2 26.3.1", "known_error": "In our tests on 28 metals, its plasma frequencies missed the measured ones by 13% in the median and were mostly too high, most of all in the magnets Fe and FeSn, at 1.7 and 2.6 times the measured."}, "notes": ["BoltzTraP2 interpolated the bands from 2838 irreducible k-points. The sums over the Fermi surface are at 300 K, without spin–orbit coupling. The plasma frequency is Drude's, unscreened. All electrons are taken to have one mean free path λ, which isn't calculated. Correlations that make electrons heavier are left out."], "caution": "The crystal's structure or ground state is in some doubt; see the notes after the results.", "values": {"plasma_frequency_eV": 2.36, "rms_fermi_velocity_1e5_m_per_s": 2.44, "resistivity_times_mean_free_path_1e-16_ohm_m2": 23.4, "lowest_plasma_frequency_eV": 2.25, "highest_plasma_frequency_eV": 2.42, "resistivity_times_mean_free_path_along_best_axis_1e-16_ohm_m2": 22.4, "resistivity_times_mean_free_path_along_worst_axis_1e-16_ohm_m2": 25.9}, "structure": {"cell": {"a": 12.176, "c": 6.136}, "sites": [["Sc", "3a", 0, 0, 0], ["Sc", "3b", 0, 0, 0.5], ["Sc", "18f", 0.0585, 0.2593, 0.1638], ["Pt", "18f", 0.0459, 0.2219, 0.7266]], "relaxed_in": "r²SCAN", "starting_structure": "a calculated one from the Alexandria database"}, "ground_state": {"method": "r²SCAN", "program": "dft", "energy_above_hull_meV_per_atom": 59, "magnetic_order": "none"}, "notes_on_the_results": {"notes": ["The plasma frequency is 2.42 eV in the ab plane and 2.25 along c, with a root mean square of 2.36. On their own k-mesh, these sums have 0.67 states per eV and atom at the Fermi level.", "The resistivity times λ is 22.4 × 10⁻¹⁶ Ω m² in the ab plane and 25.9 along c, with a harmonic mean of 23.4.", "The remaining notes are on the crystal's structure and ground state.", "Another structure of this formula, one from Alexandria in space group R-3m, lies 55 meV per atom below the crystal."]}, "run_times": {"this_property": ["r²SCAN single point with band energies, 13 runs (14 atoms, 200 k-points): from 20 s (bands at 62 k-points) to 79 s (bands at 709 k-points) on 16 vCPUs, summing to 9.3 min.", "BoltzTraP2, band interpolation and Boltzmann transport, 5 runs (14 atoms, 9 bands): from 5 s (62 irreducible k-points) to 64 s (2,838 irreducible k-points) on 4 vCPUs (AMD EPYC), summing to 88 s.", "Together these used 2.6 vCPU-hours."]}}